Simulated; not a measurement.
{"formula": "TlFeMo2O8", "space_group": "Pnma", "property": "electric field gradients and quadrupole couplings", "method": {"name": "r²SCAN+U (U = 2.5 eV on Fe and 2.7 eV on Mo)", "program": "dft", "known_error": "In our tests on 74 crystals, none a known magnet or with a U, 83 quadrupole couplings lay typically 10% from the measured ones, but small ones can be far off, and in four salts with nearly degenerate d orbitals Fe's Mössbauer splittings were mostly 1.6 to 3 times too large."}, "notes": ["The gradients are for atoms at rest. Vzz is the tensor's principal value of largest size. A coupling is the size of eQVzz/h, for the isotope's tabulated quadrupole moment Q (Stone, IAEA, INDC(NDS)-0833, 2021). A site's number counts its element's sites in the structure's order.", "Spin–orbit coupling is left out, which can move the gradients at and beside Tl. In our tests it moved some heavy elements' by next to nothing, and Bi's in Bi₂Se₃ by over half.", "We haven't compared a gradient at Tl with measurement, so the known error doesn't cover it.", "The gradients are those of the magnetic state, whose order, uneven filling of the orbitals or slight distortion can give a site a gradient or an asymmetry that the structure's symmetry forbids. Where it makes a site's atoms differ, the largest is given. An NQR line leaves out the hyperfine field of that order, which would split it.", "The remaining notes are on the crystal's structure and ground state.", "In our tests on oxides, the gap in r²SCAN with a U missed measured ones by 0.5 eV on average, and was about as often too wide as too narrow.", "r²SCAN+U can choose the wrong magnetic order, or give one to a crystal that really has none."], "structure": {"cell": {"a": 14.893, "b": 5.7, "c": 8.906}, "sites": [["Tl", "4c", 0.1189, 0.25, 0.0706], ["Fe", "4c", 0.3788, 0.25, 0.1827], ["Mo", "4c", 0.2203, 0.25, 0.4937], ["Mo", "4c", 0.471, 0.25, 0.7949], ["O", "4c", 0.1319, 0.25, 0.3691], ["O", "4c", 0.3198, 0.25, 0.3827], ["O", "4c", 0.3755, 0.25, 0.6838], ["O", "4c", 0.442, 0.25, 0.9868], ["O", "8d", 0.0363, 0.5011, 0.7551], ["O", "8d", 0.2094, 0.5103, 0.6045]], "relaxed_in": "r²SCAN+U (U = 2.5 eV on Fe and 2.7 eV on Mo)", "starting_structure": "a calculated one from the Materials Project"}, "values": {"sites": {"Tl": {"Vzz_1e21_V_per_m2": -5.59, "asymmetry": 0.12}, "Fe": {"Vzz_1e21_V_per_m2": -1.13, "asymmetry": 0.63}, "Mo1": {"Vzz_1e21_V_per_m2": 6.74, "asymmetry": 0.21, "isotope": "95Mo", "quadrupole_coupling_size_MHz": 3.59, "highest_NQR_line_MHz": 1.07}, "Mo2": {"Vzz_1e21_V_per_m2": -3.89, "asymmetry": 0.56, "isotope": "95Mo", "quadrupole_coupling_size_MHz": 2.07, "highest_NQR_line_MHz": 0.589}, "O1": {"Vzz_1e21_V_per_m2": 0.93, "asymmetry": 0.49, "Vzz_axis": "at 35° to its shortest bond (to Mo)", "isotope": "17O", "quadrupole_coupling_size_MHz": 0.578, "highest_NQR_line_MHz": 0.166}, "O2": {"Vzz_1e21_V_per_m2": 4.27, "asymmetry": 0.42, "Vzz_axis": "at 12° to its shortest bond (to Mo)", "isotope": "17O", "quadrupole_coupling_size_MHz": 2.64, "highest_NQR_line_MHz": 0.767}, "O3": {"Vzz_1e21_V_per_m2": -1.57, "asymmetry": 0.67, "Vzz_axis": "at 86° to its shortest bond (to Mo)", "isotope": "17O", "quadrupole_coupling_size_MHz": 0.973, "highest_NQR_line_MHz": 0.272}, "O4": {"Vzz_1e21_V_per_m2": 4.07, "asymmetry": 0.47, "Vzz_axis": "towards a neighbouring Mo", "isotope": "17O", "quadrupole_coupling_size_MHz": 2.52, "highest_NQR_line_MHz": 0.727}, "O5": {"Vzz_1e21_V_per_m2": 4.12, "asymmetry": 0.14, "Vzz_axis": "at 17° to its shortest bond (to Mo)", "isotope": "17O", "quadrupole_coupling_size_MHz": 2.55, "highest_NQR_line_MHz": 0.763}, "O6": {"Vzz_1e21_V_per_m2": 4.01, "asymmetry": 0.5, "Vzz_axis": "at 17° to its shortest bond (to Mo)", "isotope": "17O", "quadrupole_coupling_size_MHz": 2.48, "highest_NQR_line_MHz": 0.713}}}, "ground_state": {"method": "r²SCAN+U", "program": "dft", "energy_above_hull_meV_per_atom": 0, "magnetic_order": "antiferromagnetic"}, "notes_on_the_results": {"notes": ["By Löwdin's projections, O2's p orbital along the axis of Vzz holds 1.56 electrons, and the two across it 1.67 each on average; O4's p orbital along the axis of Vzz holds 1.56 electrons, and the two across it 1.67 each on average; O5's p orbital along the axis of Vzz holds 1.57 electrons, and the two across it 1.67 each on average. These counts move charge from anions to cations, so they compare only between sites with like neighbours, and to about 0.03 electron. In our tests an imbalance of under 0.2 electron followed the gradient poorly."]}, "run_times": {"this_property": ["r²SCAN+U single point with electric field gradients (48 atoms, 60 k-points, spin-polarised): 3.4 min on 16 vCPUs (AMD EPYC).", "r²SCAN+U single point (48 atoms, 60 k-points, spin-polarised): 3.0 min on 16 vCPUs (AMD EPYC).", "Together these used 1.7 vCPU-hours."]}}